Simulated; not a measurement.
{"formula": "BiPSe4", "space_group": "C2/c", "property": "band gap", "method": {"name": "HSE06, without phonons or spin–orbit coupling, but for the values that name the coupling", "program": "our DFT code", "known_error": "In our tests on 56 compounds of Tl, Pb or Bi, HSE06 without spin–orbit coupling missed the measured gap by 0.5 eV on average, and was usually too wide."}, "notes": ["HSE06's band edges were sought on its k-mesh, at points where the ground state's bands lie at or near their edges, and where its own levels pointed to a narrower gap. So a place that symmetry doesn't fix is usually taken from those bands, and is only rough.", "The change that spin–orbit coupling makes to the gap is from HSE06 made self-consistent with it.", "In our tests on 16 gaps under 4 eV, HSE06 with the coupling was 0.2 eV narrower than measured on average, and it can be 1 eV narrower in an ionic crystal.", "Coordinates of k are in the reciprocal axes of the conventional cell."], "values": {"band_gap_eV": 1.23, "gap_type": "indirect", "valence_top_at": "near k = (0.15, 0, −0.19)", "conduction_bottom_at": "near k = (0.45, 0, −0.5)", "least_direct_gap_eV": 1.4, "least_direct_gap_at": "near k = (0.41, 0, −0.55)", "band_gap_with_spin_orbit_eV": 1.03, "least_direct_gap_with_spin_orbit_eV": 1.26}, "structure": {"cell": {"a": 6.839, "b": 12.096, "c": 9.357, "beta": 109.14}, "sites": [["Bi", "4e", 0, 0.1587, 0.25], ["P", "4e", 0, 0.6085, 0.25], ["Se", "8f", 0.0682, 0.2874, 0.5789], ["Se", "8f", 0.2236, 0.0018, 0.1525]], "relaxed_in": "r²SCAN+rVV10", "starting_structure": "a calculated one from the Alexandria database"}, "ground_state": {"method": "r²SCAN+rVV10", "program": "our DFT code", "energy_above_hull_meV_per_atom": 133, "band_gap_eV": 0.84, "band_gap_with_spin_orbit_eV": 0.68, "magnetic_order": "none"}, "repeats": [{"of": "relaxation and ground state", "report": ["VASP relaxed BiPSe₄ again in r²SCAN+rVV10, from our DFT code's structure but with its own starting spins, with VASP's own PAW files and energies of the elements. Our DFT code's values are in brackets.", "It has space group C2/c, with a = 6.843 Å (6.839 Å), b = 12.102 Å (12.096 Å), c = 9.373 Å (9.357 Å), β = 109.13° (109.14°), and no atom shifted by more than 0.009 Å within the cell.", "Formation energy: −0.118 eV per atom (−0.120).", "Volume: 30.56 Å³ per atom (30.47).", "Gap in HSE06: 1.25 eV (1.23).", "Gap in r²SCAN+rVV10: 0.84 eV (0.84).", "For the gap, VASP ran HSE06 on a coarse k-mesh. Its gap is corrected by the change in our DFT code's from that mesh to the ground state's, which is −0.02 eV."], "run_times": {"this_calculation": ["The learned potential PET-OMat, finite-difference Hessian to precondition DFT's relaxation, 2 runs (12 atoms): 8 s each on 4 vCPUs (Intel Xeon).", "Our DFT code, HSE06 single point with band energies (12 atoms, 5 k-points, bands at 3 k-points): 11 s on 16 vCPUs (AMD EPYC)."]}}], "notes_on_the_results": {"notes": ["The coupling changes the ground state's gap by at most a third, and on average narrows its direct gaps by under a third of the least one, so the bands are taken not to be inverted by it."]}, "run_times": {"this_property": ["Our DFT code, HSE06 single point with band energies, 3 runs (12 atoms): from 19 s (12 k-points, bands at 9 k-points) to 30 s (45 k-points, bands at 10 k-points) on 16 vCPUs (AMD EPYC), summing to 75 s.", "Our DFT code, HSE06+SOC single point with band energies (12 atoms, 3×3×3 k-mesh, bands at 5 k-points): 2.0 min on 32 vCPUs (AMD EPYC).", "Together these used 85 vCPU-minutes."]}}